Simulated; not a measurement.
{"formula": "C21H14BrClN2", "space_group": "P-1", "property": "doping limits", "method": {"name": "r²SCAN+rVV10 supercells of the charged native defects, at one k-point, corrected for their size, and set against HSE06's band edges", "program": "VASP 6.6.1, with our DFT code for the band edges and the permittivity, and pydefect 0.10.1 for the correction", "known_error": "Where two crystals' limits differed by 0.75 eV or more, the one with the lower value had reached the higher measured carrier density in 26 of 26 p-type pairs, mostly against three oxides, and 36 of 47 n-type ones, and in wide gaps the limits can be too hopeful by 0.7 eV or more."}, "notes": ["The remaining notes are on the crystal's structure and ground state.", "In a crystal of molecules, the gap in r²SCAN+rVV10 was typically 35 to 45% narrower than by G₀W₀ in our tests."], "caution": "Some of these results are doubtful; see the notes after them.", "values": {"host_band_gap_eV": 4.02, "p_type_limit_above_valence_band_eV": 1.04, "n_type_limit_below_conduction_band_eV": 2.04, "growth_for_these_limits": "the one that needs the least gas"}, "structure": {"cell": {"a": 5.809, "b": 8.802, "c": 16.182, "alpha": 85.43, "beta": 85.9, "gamma": 87.03}, "sites": [["C", "2i", 0.0049, 0.2645, 0.3325], ["C", "2i", 0.026, 0.6347, 0.2248], ["C", "2i", 0.0442, 0.0752, 0.851], ["C", "2i", 0.0648, 0.6368, 0.7327], ["C", "2i", 0.1664, 0.8447, 0.1353], ["C", "2i", 0.1757, 0.3395, 0.3689], ["C", "2i", 0.1865, 0.2877, 0.762], ["C", "2i", 0.19, 0.6022, 0.8778], ["C", "2i", 0.2029, 0.6991, 0.1734], ["C", "2i", 0.2205, 0.142, 0.8], ["C", "2i", 0.2253, 0.6608, 0.7952], ["C", "2i", 0.2276, 0.1691, 0.4968], ["C", "2i", 0.3092, 0.2844, 0.4392], ["C", "2i", 0.3352, 0.6365, 0.9375], ["C", "2i", 0.3536, 0.1161, 0.5635], ["C", "2i", 0.352, 0.7053, 0.4825], ["C", "2i", 0.413, 0.7529, 0.7735], ["C", "2i", 0.4392, 0.2132, 0.1676], ["C", "2i", 0.4362, 0.8213, 0.4272], ["C", "2i", 0.4813, 0.2709, 0.0858], ["C", "2i", 0.4795, 0.6538, 0.5493], ["H", "2i", 0.0509, 0.8496, 0.6519], ["H", "2i", 0.0446, 0.5322, 0.8965], ["H", "2i", 0.0719, 0.9614, 0.8807], ["H", "2i", 0.0626, 0.1214, 0.4896], ["H", "2i", 0.1906, 0.6555, 0.4728], ["H", "2i", 0.3028, 0.8957, 0.0947], ["H", "2i", 0.3031, 0.5937, 1.0017], ["H", "2i", 0.322, 0.3402, 0.7215], ["H", "2i", 0.2911, 0.0265, 0.6079], ["H", "2i", 0.2942, 0.1422, 0.1853], ["H", "2i", 0.3671, 0.636, 0.1644], ["H", "2i", 0.3851, 0.0808, 0.7896], ["H", "2i", 0.4154, 0.564, 0.5932], ["H", "2i", 0.4448, 0.7981, 0.7097], ["N", "2i", 0.0638, 0.4891, 0.2677], ["N", "2i", 0.2101, 0.4768, 0.3294], ["Br", "2i", 0.2896, 0.2184, 0.0029], ["Cl", "2i", 0.2735, 0.8916, 0.3454]], "relaxed_in": "r²SCAN+rVV10", "starting_structure": "a measured one from the Crystallography Open Database"}, "ground_state": {"method": "r²SCAN+rVV10", "program": "our DFT code", "energy_above_hull_meV_per_atom": 283, "magnetic_order": "none"}, "notes_on_the_results": {"notes": ["The limits are from vacancies of C, H, N, Br and Cl; interstitial C, H, N, Br and Cl; the antisites C on H, C on N, C on Br, C on Cl, H on C, H on N, H on Br, H on Cl, N on C, N on H, N on Br, N on Cl, Br on C, Br on H, Br on N, Br on Cl, Cl on C, Cl on H, Cl on N and Cl on Br. Of the sites of C and H, only three each were calculated. Net charges are in brackets, with any spin. The elements' usual charges are no guide here, so each is taken with its electrons paired at growing charges of both signs, up to one that is too great for it, and beyond 4 only as far as its ions' full charges lead. Unpaired electrons are tried where one of those states has a level for them. A listed state needn't be the defect's stable one anywhere in the gap, and at a high charge may include carriers that the host traps beside it. A defect that rebuilds its bonds in a way that wasn't calculated may cost less, which would make a limit too hopeful. The supercell has 156 atoms, and its images lie 10.3 Å apart. There, at one mean-value k-point, away from Γ, VASP relaxed 511 defect structures with PBEsol, and then, with r²SCAN+rVV10, each defect's best at each charge that it held. A relaxation stops, often at its first step in the second functional, once it is predicted to gain under 4 meV more in the first or 8 meV in the second, and that gain is counted. One that runs out of steps may have up to 50 meV left. The size correction (after Kumagai and Oba) uses a static permittivity of 2.6 to 4.2 by axis.", "A limit is the Fermi level at which the first of these native defects costs nothing, and says nothing of whether a dopant dissolves or is shallow. The growth may be as rich in Br and Cl as the element is at 0 K, and isn't limited by the hot gas.", "Aligned by the mean electrostatic potential, HSE06's valence-band top lies 0.35 eV below r²SCAN+rVV10's, and its conduction-band bottom 0.36 eV above r²SCAN+rVV10's, whose gap is 3.30 eV with the supercell's settings. The chemical potentials are bounded by the crystal's competing phases, calculated in our DFT code with r²SCAN+rVV10 at 0 K, and by H₂ and N₂ at 1000 K and 1 bar, with free energies from CODATA and the NIST-JANAF tables. Any lower form of its own formula is ignored. These energies put the crystal 283 meV per atom above its competing phases of other formulas, so it is taken as level with them, which narrows the chemical potentials' range or fixes them. No growth is in equilibrium with so unstable a crystal. Its own atoms' chemical potentials are on average 0.28 eV higher than those that are used, and one element's may be many times that, which could shift a limit either way.", "p-type limit: 1.04 eV, counted from the valence-band top into the gap. With the Fermi level there, interstitial H (+) costs nothing. This is with chemical potentials, counted from the elements at 0 K, of 0.00 eV for C, −0.32 eV for H, −1.03 eV for N, −1.28 eV for Br and −1.92 eV for Cl, in equilibrium with elemental C, N₂ gas at 1000 K and 1 bar, solid CH₄ from the Materials Project, solid NH₄Br from the Materials Project and solid NH₄Cl from the Materials Project. By these energies the crystal can't form from H₂ and N₂ at 1000 K and 1 bar (−0.71 eV for H and −1.03 eV for N), so the growth that needs the least of those gases is taken, whether or not it is the best. For p-type doping it is usually the worst.", "In that growth, with the Fermi level at the valence-band top, the formation energies, in the order in which the donors would pin it, are −1.04 eV for interstitial H (+), −0.57 eV for H on N (+, spin 1/2), −0.51 eV for N on C (+), 0.23 eV for C on N (+), 0.29 eV for H on C (+), 0.51 eV for the N vacancy (+), 2.41 eV for the C vacancy (2+), 1.31 eV for Cl on N (+, spin 1/2), 2.73 eV for Cl on N (2+), 2.99 eV for Br on N (2+), 1.55 eV for Br on N (+, spin 1/2), 1.73 eV for interstitial Cl (+), 1.75 eV for the H vacancy (+), 1.79 eV for the Cl vacancy (+), 1.80 eV for the Br vacancy (+), 1.95 eV for the C vacancy (+, spin 1/2), 2.07 eV for Br on C (+), 2.17 eV for interstitial Br (+), 4.59 eV for N on H (2+), 7.17 eV for Cl on C (3+), 4.81 eV for N on Br (2+), 2.42 eV for N on Cl (+, spin 1/2), 4.85 eV for N on Cl (2+), 4.87 eV for Br on C (2+, spin 1/2), 2.65 eV for interstitial N (+), 2.76 eV for interstitial C (+, spin 1/2), 5.96 eV for Cl on C (2+, spin 1/2), 3.19 eV for N on H (+, spin 1/2), 4.00 eV for Cl on C (+), 4.05 eV for C on Cl (+), 4.16 eV for C on H (+) and 4.31 eV for C on Br (+). Where a defect costs more at a greater charge, by these energies it never takes that charge with the Fermi level in the gap. For a lower form of the H vacancy (+), a lower form of the N vacancy (+), Br on C (3+) and a lower form of Cl on C (+) there is only a rough estimate from PBEsol, by which each would pin the Fermi level later. Interstitial H (+) has 1 N at 1.03 Å.", "n-type limit: 2.04 eV, counted from the conduction-band bottom into the gap. With the Fermi level there, C on N (−) costs nothing. This is in the same growth.", "In that growth, with the Fermi level at the conduction-band bottom, the formation energies, in the order in which the acceptors would pin it, are −2.04 eV for C on N (−), −1.50 eV for interstitial H (−), −1.08 eV for H on N (−, spin 1/2), −1.16 eV for the C vacancy (2−), −0.48 eV for the C vacancy (−, spin 1/2), −0.36 eV for N on C (−), −0.70 eV for H on N (2−), 0.17 eV for interstitial Cl (−), 0.20 eV for interstitial Br (−), 0.32 eV for the Br vacancy (−), 0.44 eV for the N vacancy (−), 0.58 eV for the Cl vacancy (−), 1.20 eV for Cl on N (2−), 0.68 eV for H on C (−), 1.66 eV for H on C (2−, spin 1/2), 0.89 eV for Cl on N (−, spin 1/2), 0.96 eV for N on Br (−, spin 1/2), 1.06 eV for the H vacancy (−), 1.07 eV for N on Cl (−, spin 1/2), 2.62 eV for N on Br (2−), 3.95 eV for H on C (3−), 2.77 eV for N on Cl (2−), 1.62 eV for interstitial N (−), 3.39 eV for N on H (2−), 3.49 eV for interstitial C (2−), 3.52 eV for Cl on C (2−, spin 1/2), 5.29 eV for Cl on C (3−), 4.07 eV for Br on N (2−), 2.19 eV for interstitial C (−, spin 1/2), 2.40 eV for N on H (−, spin 1/2), 2.52 eV for Cl on C (−), 2.59 eV for Br on C (−), 2.60 eV for C on Br (−, spin 1), 2.67 eV for C on Cl (−, spin 1), 3.68 eV for Br on N (−, spin 1/2) and 4.57 eV for C on H (−). Where a defect costs more at a greater charge, by these energies it never takes that charge with the Fermi level in the gap. For interstitial N (3−), a lower form of H on C (−), a lower form of Br on C (−) and a lower form of Br on N (2−) there is only a rough estimate from PBEsol, by which each would pin the Fermi level later. C on N (−) has 1 N at 1.35 Å and 2 C at 1.42 to 1.46 Å, where N had 1 N at 1.35 Å and 2 C at 1.37 to 1.42 Å.", "HSE06 often falls short in a gap this wide. DD-RSH-CAM, a hybrid whose exact exchange follows the crystal's screening in r²SCAN, puts the band edges 5.4 eV apart, by our DFT code and without spin–orbit coupling. With its edges in place of HSE06's, the same defects would give a p-type limit of 1.68 eV and an n-type limit of 2.75 eV. In our tests on four oxides and nitrides, published n-type limits lay within about 0.2 eV of DD-RSH-CAM's, and three p-type ones between the two hybrids'.", "The C vacancy (4+), the C vacancy (3+), the H vacancy (3+), the H vacancy (2+), the N vacancy (3+), the N vacancy (2+), the Br vacancy (3+), the Br vacancy (2+), the Cl vacancy (3+), the Cl vacancy (2+), interstitial C (2+), interstitial C (4+), interstitial C (3+), interstitial H (3+), interstitial H (2+), interstitial N (3+), interstitial N (2+), interstitial Br (3+), interstitial Br (2+), interstitial Cl (3+), interstitial Cl (2+), C on H (3+), C on H (2+), C on N (3+), C on N (2+), C on Br (3+), C on Br (2+), C on Cl (3+), C on Cl (2+), H on C (3+), H on C (2+), H on N (2+), H on Br (2+), H on Br (+), H on Cl (2+), H on Cl (+), N on C (3+), N on C (2+), N on H (4+), N on H (3+), N on Br (4+), N on Br (+), N on Br (3+), N on Cl (4+), N on Cl (3+), Br on H (2+), Br on H (+), Br on N (4+), Br on N (3+), Br on Cl (2+), Br on Cl (+), Cl on H (2+), Cl on H (+), Cl on N (4+), Cl on N (3+), Cl on Br (2+) and Cl on Br (+) are left out, since each doesn't hold that charge here, and takes electrons from the valence band or from distant atoms. The C vacancy (4−), the C vacancy (3−), the H vacancy (3−), the H vacancy (2−), the N vacancy (3−), the N vacancy (2−), the Br vacancy (3−), the Br vacancy (2−), the Cl vacancy (3−), the Cl vacancy (2−), interstitial C (4−), interstitial C (3−), interstitial H (3−), interstitial H (2−), interstitial Br (3−), interstitial Cl (3−), C on H (3−), C on H (2−), C on N (3−), C on N (2−), C on Br (3−), C on Br (2−), C on Cl (3−), C on Cl (2−), H on N (4−), H on N (3−), H on Br (2−), H on Br (−), H on Cl (2−), H on Cl (−), N on C (3−), N on C (2−), N on H (4−), N on H (3−), N on Br (4−), N on Br (3−), N on Cl (4−), N on Cl (3−), Br on C (3−), Br on C (2−), Br on H (2−), Br on H (−), Br on N (4−), Br on N (3−), Br on Cl (2−), Br on Cl (−), Cl on H (2−), Cl on H (−), Cl on N (4−), Cl on N (3−), Cl on Br (2−) and Cl on Br (−) are left out, since each doesn't hold that charge here, and gives electrons to the conduction band or to distant atoms. Whether a defect holds a charge was tested only in PBEsol or r²SCAN, so a state that is left out might be held with the Fermi level between r²SCAN's band edge and HSE06's. One of the runs for each of Br on C (+), Cl on C (+), Cl on C (3+), N on Br (2−) and Br on C (3−) gave no usable energy, so a cheaper form may have been missed. A hole or an electron in a wide orbital that is made of a band's own states is taken to move with that band's edge from r²SCAN to HSE06. The formation energies above include that change, which is 0.71 eV for C on N (+), 0.71 eV for C on Br (+), 0.71 eV for C on Cl (+), 0.71 eV for N on H (2+), 1.41 eV for N on Br (2+), 1.41 eV for N on Cl (2+), 0.35 eV for N on Cl (+, spin 1/2), 0.71 eV for Br on N (2+), 0.71 eV for Cl on N (2+), 0.72 eV for interstitial C (2−), 0.72 eV for H on C (3−), 0.72 eV for N on Br (2−) and 0.72 eV for N on Cl (2−).", "The remaining notes are on the crystal's structure and ground state.", "Its volume ends 7% smaller than in the measured structure from which it began. The calculation leaves out thermal and zero-point expansion."]}, "run_times": {"this_property": ["Our DFT code, r²SCAN single point, 2 runs (78 atoms): 12 s (12 k-points) and 40 s (56 k-points) on 16 vCPUs (Intel Xeon).", "Our DFT code, r²SCAN single point with band energies, 4 runs (78 atoms): from 16 s (24 k-points, bands at 4 k-points) to 74 s (12 k-points, bands at 59 k-points) on 16 vCPUs (Intel Xeon), summing to 2.6 min.", "Our DFT code, HSE06 single point with band energies (78 atoms, 8 k-points, bands at 4 k-points): 5.5 min on 32 vCPUs (Intel Xeon).", "Our DFT code, r²SCAN DFPT Γ-point phonons, permittivity and Born charges with their ground state (78 atoms, 12 k-points, further k-points of its own for the field's response): 4.8 min on 16 vCPUs (Intel Xeon).", "pydefect, finite-size charge corrections, 579 runs: 2 to 5 s each on 4 vCPUs, summing to 26 min.", "Our DFT code, r²SCAN DFPT permittivity and Born charges with their ground state (78 atoms, 12 k-points, further k-points of its own for the field's response): 43 s on 16 vCPUs (Intel Xeon).", "Our DFT code, RPA@r²SCAN dielectric matrix at one q-point with its ground state (78 atoms, 2 k-points, 3,428 empty bands, 100 eV screening cutoff): 8.6 min on 16 vCPUs (Intel Xeon).", "Our DFT code, DD-RSH-CAM single point (78 atoms, 8 k-points): 3.6 min on 32 vCPUs (Intel Xeon).", "Our DFT code, DD-RSH-CAM's screened stand-in single point with band energies (78 atoms, 8 k-points, bands at 4 k-points): 3.6 min on 32 vCPUs (AMD EPYC).", "Its runs, timed or not, include those on the perfect crystal, and any on an element, but not those behind its hull of competing phases."]}}